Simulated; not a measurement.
{"step": "Al(C2H5)3F* → Al(C2H5)2F* + C2H5*", "face": "γ-TiAl(110)", "about": "Part of a network of reactions for the thermal atomic layer deposition of TiAl on itself. The slab was cut from the crystal at rev-vdW-DF2's lattice (a = 2.808, c = 4.064 Å), and is 8.4 Å thick, with its lowest 57% of atoms held and Al outermost. Its indices are those of the usual four-atom cell, whose a is √2 times that one. In rev-vdW-DF2 it had the lowest surface energy, by only 1 to 3%, of 8 endings of 5 low-index faces that aren't polar, each in its smallest cell, at chemical potentials midway between those of the film's equilibria with its two neighbouring solids. In rev-vdW-DF2's tests of this slab with Cl, CO and an adatom, a finer k-mesh than the energies' moved an energy of adsorption by up to 0.02 eV (1.3%), a wider cell (where the site was the same) by 0.02 eV (1.4%), and more held layers by 0.09 eV (6.0%), where the percentages are of those energies' mean size. The film is taken to be this form of the crystal, though it may grow in another, or be amorphous. The clean slab has no moment in rev-vdW-DF2, but r²SCAN+rVV10 has a magnetic state that is 5 meV an atom lower, which isn't used.", "method": "Plane-wave PAW DFT in our DFT code. rev-vdW-DF2 made the structures and vibrations, from starts that learned potentials proposed, and r²SCAN+rVV10, optB88-vdW and RPBE are single points on those structures. optB88-vdW is close kin to rev-vdW-DF2, so their agreement shows little, and RPBE has no dispersion, so it binds large fragments too weakly. A star marks what is adsorbed. Each fragment is alone in its cell on a clean face, where a film that grows is crowded and rough. Energies are electronic, with no zero-point energy unless they say so. The slab is Al48Ti36, with its lowest 48 atoms held, in a cell of 1.37 nm² by 27.5 Å, with a dipole correction. Its k-mesh is 2×2 shifted for structures and 3×3 for energies, which are extrapolated from a Gaussian smearing of 0.2 eV. Each energy had a search for lower electronic states. rev-vdW-DF2's also tested for a magnet, and the other methods have spin only where it found one. Wavenumbers are with the slab held still, so by the reduced mass the stretch of a bond to one of its atoms is too low, by up to about half where that atom is much the lighter. Reactants and products are each at their lowest found, and apart, from runs that aren't among those timed here. Atoms count as bonded within 1.22 times the sum of their covalent radii plus 0.1 Å, and hollows of different stacking aren't told apart.", "search": "The learned potential PET-MAD began 54 scans and 120 guesses with the bonds half made, and refined the lowest, which it also tried at 72 other places. Another learned potential climbed from 32 copies of the lowest tops. DFT tried 4 of the lowest paths, and a lower one may exist. Moves between sites and conformers are taken to be faster than the step. One calculator jumped between all these structures, which is the likely cause of any warning on its trajectory's energy. This is a second and harder search, whose top is given in place of the first one's.", "known_errors": ["Against 15 barriers of small molecules on Ru, Rh, Ir and NiAl, derived from measurements (three are those of functionals that match molecular beams, one of them RPBE), the mean absolute error was 0.41 eV (46% of the mean size) in rev-vdW-DF2, 0.50 (55%) in r²SCAN+rVV10, 0.35 (39%) in optB88-vdW and 0.16 (18%) in RPBE. On average rev-vdW-DF2 put the 7 from the gas 0.56 eV (77%) too low, the 5 splittings on the surface 0.29 eV (31%) too low and the 3 recombinations 0.28 eV (22%) too high. In rev-vdW-DF2, 29 differences between them of over 0.2 eV (0.87 on average) were 58% off, and 86% had the right sign. So rev-vdW-DF2 missed our pass mark (0.2 eV and 25%, with differences under 50% off and 85% right in sign). RPBE met it. Trends between faces are barely tested. No measured case had a halogen, a precursor or a large ligand, or was on Mo or a silicide.", "In all 26 whole reactions that were checked against tabulated enthalpies (of metal halides, carbonyls and RuO₄), all four methods put the way from the gaseous precursor to the film too far uphill, by a mean 1.6 to 1.9 eV a molecule (47% to 57% of the mean size). Their spread doesn't show this error, and how it's shared among the steps is unknown.", "A random 162 steps were searched again on PET-MAD alone, about three times as hard and from another seed. In rev-vdW-DF2 its top was over 0.1 eV lower (about 14% of a typical barrier) in 24, and that much higher in 11. Only 10 of the lower ones were converged saddles that lead to the products, and those were at most 0.5 eV lower.", "As a test of the program alone, VASP made r²SCAN+rVV10 single points on the same structures for 1099 steps of smaller fragments without spin. Its barriers differed from our DFT code's by a mean 0.004 eV (0.6% of their mean size), and by at most 0.03."], "outcome": "The top is a saddle that was converged on DFT's forces, with a negative curvature along its mode. DFT relaxations from its two sides gave the structures before and after it. Those could stop at 0.05 eV/Å, so either may be a shelf and no true minimum.", "reaction_energy_eV": {"rev-vdW-DF2": -0.31, "r²SCAN+rVV10": -0.4, "optB88-vdW": -0.19, "RPBE": -0.17, "range": "0.23 eV, 86% of their mean size (0.21 eV without RPBE)", "signs": "agree"}, "in_rev-vdW-DF2": {"apart": {"Al(C2H5)3F*": "C to 1 Al; F to 1 Al", "Al(C2H5)2F*": "Al to 3 Al and 1 Ti; C to 1 Al; F to 1 Al", "C2H5*": "C to 1 Al"}, "along_the_path": {"before": {"eV_against_the_top_on_the_structures_mesh": -0.4, "parting_Al1–C9_Å": 2.33, "bonded": "C to 1 Al; F to 1 Al"}, "top": {"eV_against_the_top_on_the_structures_mesh": 0.0, "parting_Al1–C9_Å": 3.16, "bonded": "C to 1 Al; F to 1 Al"}, "after": {"eV_against_the_top_on_the_structures_mesh": -0.33, "parting_Al1–C9_Å": 3.09, "bonded": "Al to 2 Al; C to 1 Al; F to 1 Al"}}, "at_the_top": {"bonds_to_the_slab_Å": {"C9–Al(s)": [2.03], "F23–Al(s)": [1.92]}, "own_bonds_Å": {"Al1–C2": 1.96, "C2–C5": 1.53, "C9–C12": 1.53, "Al1–C16": 1.97, "C16–C19": 1.53, "Al1–F23": 1.78}, "bader_charge_e": -1.03, "bader_charges_e": {"Al1": 2.2, "C2": -0.67, "C5": 0.03, "C9": -0.63, "C12": 0.03, "C16": -0.67, "C19": 0.03, "F23": -1.0}, "work_function_eV": {"clean": 4.29, "with_it": 3.98}, "largest_move_of_a_slab_atom_Å": 0.38, "wavenumbers_cm-1": "40i 37 41 45 50 62 83 88 98 109 116 143 149 208 224 228 231 251 292 301 411 475 558 578 587 618 629 871 899 906 918 928 945 979 1003 1012 1126 1178 1183 1214 1220 1222 1344 1358 1361 1382 1393 1395 1429 1434 1437 1443 1448 1451 2853 2872 2877 2896 2905 2907 2934 2946 2947 2949 2963 2964 2972 2979 2981", "structure_Å": "Al1 0.00 0.00 3.02; C2 -0.28 -1.69 3.98; H3 0.43 -1.58 4.82; H4 -1.28 -1.66 4.44; C5 -0.05 -3.04 3.30; H6 0.97 -3.12 2.87; H7 -0.15 -3.89 4.01; H8 -0.75 -3.22 2.47; C9 -3.09 -0.14 2.38; H10 -2.36 0.56 2.84; H11 -2.83 -1.15 2.73; C12 -4.48 0.24 2.89; H13 -4.77 1.26 2.57; H14 -4.55 0.21 3.99; H15 -5.24 -0.45 2.49; C16 -0.14 1.73 3.95; H17 0.45 1.53 4.87; H18 -1.18 1.87 4.30; C19 0.37 3.01 3.29; H20 -0.25 3.30 2.42; H21 1.41 2.89 2.92; H22 0.38 3.87 3.98; F23 1.51 -0.06 2.07; Al(s) -2.77 -0.07 0.37; Al(s) 1.42 -0.07 0.15"}}, "run_times": ["a search for a fragment's poses with the learned potential PET-MAD (107 atoms): 3,128 s on 16 vCPUs (Intel Xeon 6975P-C).", "a search for a step's saddles with the learned potential PET-MAD (107 atoms): 6,326 s on 16 vCPUs (Intel Xeon Platinum 8259CL).", "rev-vdW-DF2 search for a saddle and its ends in our DFT code, with the learned potential PET-MAD choosing the steps, 3 runs (107 atoms): 906 to 4,250 s each on 16 vCPUs (AMD EPYC 9755).", "rev-vdW-DF2 relaxation of a slab in our DFT code (84 atoms): 24 s on 16 vCPUs (AMD EPYC).", "rev-vdW-DF2 single point on a slab in our DFT code, with a search for lower electronic states, 3 runs (84 to 107 atoms): 22 to 737 s each on 16 vCPUs (AMD EPYC, AMD EPYC 9755).", "r²SCAN+rVV10 single point on a slab in our DFT code, with a search for lower electronic states, 2 runs (84 to 107 atoms): 122 to 387 s each on 16 vCPUs (AMD EPYC, AMD EPYC 9755).", "optB88-vdW single point on a slab in our DFT code, with a search for lower electronic states, 2 runs (84 to 107 atoms): 37 to 84 s each on 16 vCPUs (AMD EPYC, Intel Xeon 6975P-C).", "RPBE single point on a slab in our DFT code, with a search for lower electronic states, 2 runs (84 to 107 atoms): 27 to 95 s each on 16 vCPUs (AMD EPYC, AMD EPYC 9755).", "searches for saddles and their ends with a learned potential, and not DFT (107 atoms): 31 s on one shared H100.", "rev-vdW-DF2 force constants of an adsorbate by finite differences in our DFT code, 4 runs (107 atoms): 889 to 2,733 s each on 16 vCPUs (AMD EPYC 9755)."]}